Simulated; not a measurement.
{"formula": "BaSr8Ca4", "space_group": "I4/m", "property": "electric field gradients and quadrupole couplings", "method": {"name": "r²SCAN", "program": "dft", "known_error": "In our tests on 74 crystals, 83 quadrupole couplings of various elements lay typically 10% from the measured ones, and within 25% four times in five, though small ones can be far off."}, "notes": ["The gradients are for atoms at rest. Vzz is the tensor's principal value of largest size. A coupling is the size of eQVzz/h, for the isotope's tabulated quadrupole moment Q (Stone, IAEA, INDC(NDS)-0833, 2021). A site's number counts its element's sites in the structure's order."], "caution": "Some of these results are doubtful; see the notes after them.", "values": {"sites": {"Ba": {"Vzz_1e21_V_per_m2": -1.42, "asymmetry": 0.0, "Vzz_axis": "along c", "isotope": "137Ba", "quadrupole_coupling_size_MHz": 8.1, "highest_NQR_line_MHz": 4.05}, "Sr1": {"Vzz_1e21_V_per_m2": 1.12, "asymmetry": 0.38, "isotope": "87Sr", "quadrupole_coupling_size_MHz": 8.24, "highest_NQR_line_MHz": 1.36}, "Sr2": {"Vzz_1e21_V_per_m2": 2.31, "asymmetry": 0.71, "isotope": "87Sr", "quadrupole_coupling_size_MHz": 17.0, "highest_NQR_line_MHz": 2.72}, "Ca": {"Vzz_1e21_V_per_m2": -0.39, "asymmetry": 0.17, "isotope": "43Ca", "quadrupole_coupling_size_MHz": 0.381, "highest_NQR_line_MHz": 0.082}}}, "structure": {"cell": {"a": 16.875, "c": 4.804}, "sites": [["Ba", "2a", 0, 0, 0], ["Sr", "8h", 0.0843, 0.3864, 0], ["Sr", "8h", 0.3029, 0.5379, 0], ["Ca", "8h", 0.1596, 0.7707, 0]], "relaxed_in": "r²SCAN", "starting_structure": "a calculated one from the Alexandria database"}, "ground_state": {"method": "r²SCAN", "program": "dft", "energy_above_hull_meV_per_atom": 18, "magnetic_order": "none"}, "notes_on_the_results": {"notes": ["At Sr1, Sr2 and Ca, a coarser mesh of k-points may change the gradient by up to a quarter, or by 0.04 × 10²¹ V/m² where it is small.", "The remaining notes are on the crystal's structure and ground state.", "The crystal's relaxation moved far from the starting structure.", "No moments are counted, by the atomic spheres and the net moment, but the run that gives the ground state's energy is spin-polarised, which the real crystal may not be. Its spin density's absolute value adds up to 0.44 μB per atom. Other results here may be for a state without spin."]}, "run_times": {"this_property": ["r²SCAN single point with electric field gradients, 2 runs (13 atoms): 12 s (135 k-points) and 16 s (324 k-points) on 16 vCPUs (AMD EPYC)."]}}